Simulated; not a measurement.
{"formula": "CaAu2F12", "space_group": "P-4m2", "property": "refractive index and optical absorption", "method": {"name": "r²SCAN+rVV10 by independent particles, moved to HSE06's gap, without excitons, local fields, phonons or spin–orbit coupling", "program": "dft", "known_error": "In our tests on 54 crystals with direct gaps over 1.2 eV, it missed the refractive index measured below the gap by 3% on average, while Abbe numbers were about a quarter too high, and absorption near the edge was often only half the measured."}, "notes": ["Local fields would lower the index and the absorption most for light polarised perpendicular to its layers. In our tests on four layered semiconductors, that index less the one within the layers was 0.2 to 0.6 too high, so a large birefringence may be half the real one, and a small one many times too small or of the wrong sign. If p, d or f levels of Au form a band edge, spin–orbit coupling mixes them, which can brighten a weak or forbidden transition, though not one that parity forbids, and can shrink the spread between polarisations.", "If this gap lies between the filled and the empty d levels of Au, excitations within that shell can absorb light far below it.", "The onsets share the error of HSE06's gap. In our one test on a compound with trivalent Cu, Ag or Au, the mixed-valent AgO, HSE06's gap was a few tenths of an eV narrower than the measured one, though it often overstates other metals' gaps between d levels.", "The remaining notes are on the crystal's structure and ground state.", "A crystal with this formula and space group has been made, but this one began from another, predicted structure, and needn't have the same arrangement of atoms.", "A real form can lie above another if it is made at high pressure or temperature. DFT can also misrank two forms, as r²SCAN puts rutile above anatase, and hcp Co above bcc.", "In our tests on compounds of Rh, Ir, Pd, Pt or Au with oxygen or a halogen, the gap in r²SCAN+rVV10 was typically 30 to 50% narrower than HSE06's, which may itself be too wide."], "caution": "The crystal's structure or ground state is in some doubt; see the notes after the results.", "values": {"refractive_index_at_long_wavelengths": 1.72, "electronic_permittivity": 2.94, "refractive_index_at_589_nm": 1.76, "birefringence_at_long_wavelengths": 0.005, "birefringence_at_589_nm": 0.001, "abbe_number": 21, "onset_of_direct_absorption_at_1_per_μm_eV": 3.98, "onset_above_band_gap_eV": 0.18, "onset_of_direct_absorption_at_10_per_μm_eV": 4.24, "direct_absorption_at_589_nm_per_μm": 0, "efficiency_of_an_ideal_solar_cell_0.5_μm_thick_by_direct_absorption_percent": 0.1}, "structure": {"cell": {"a": 6.014, "c": 6.465}, "sites": [["Ca", "1a", 0, 0, 0], ["Au", "2g", 0, 0.5, 0.2391], ["F", "2g", 0, 0.5, -0.0564], ["F", "2g", 0, 0.5, 0.5316], ["F", "8l", 0.2579, 0.2066, 0.7718]], "relaxed_in": "r²SCAN+rVV10", "starting_structure": "a calculated one from the Open Quantum Materials Database"}, "ground_state": {"method": "r²SCAN+rVV10", "program": "dft", "energy_above_hull_meV_per_atom": 34, "magnetic_order": "none"}, "notes_on_the_results": {"notes": ["Every transition is moved up by 1.62 eV, which makes the least direct gap 3.79 eV, as in HSE06. That is also its band gap.", "The transition across r²SCAN+rVV10's least direct gap, at M, is forbidden or nearly so: its Kane energy 2|p|²/m is under 0.01 eV. The first transition at that point whose mean Kane energy is 1 eV or more lies 1.57 eV higher.", "Some polarisation reaches 1 per μm at 3.95 eV, and at 4.11 eV all of them do, a spread of 0.16 eV. By axis, it is first reached at 3.95 eV across c and 4.11 eV along c.", "Up to 11 eV, the mean ε₂, smoothed by 0.1 eV, has peaks of 1.0 at 4.4 eV, 4.3 at 6.3 eV and 7.9 at 7.7 eV.", "Spin–orbit coupling, which is left out, narrows the band gap by 0.09 eV, but hardly changes the least direct one.", "In hindsight, the test on AgO probably shows no error of HSE06's.", "The remaining notes are on the crystal's structure and ground state.", "The crystal's relaxation moved far from the starting structure.", "The crystal lies 34 meV per atom above another structure of this formula, one built by analogy in space group C2."]}, "run_times": {"this_property": ["HSE06 single point with band energies, 2 runs (15 atoms, 54 k-points): 19 s (bands at 1 k-point) and 27 s (bands at 4 k-points) on 16 vCPUs (AMD EPYC).", "r²SCAN+rVV10 single point with independent-particle optics (15 atoms, 5×5×5 k-mesh, 120 bands, k·p interpolation between the k-points): 44 s on 4 vCPUs (AMD EPYC).", "r²SCAN+rVV10 single point with independent-particle optics (15 atoms, 5×5×5 k-mesh, 1 k-point for the optics, 28 empty bands): 25 s on 4 vCPUs (AMD EPYC).", "Together these used 17 vCPU-minutes."]}}